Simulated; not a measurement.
{"formula": "TeSe2O6", "space_group": "R3", "property": "one free layer's structure and bands, and the energy to peel it off the crystal", "method": {"name": "r²SCAN+rVV10, with HSE06 for the gap that is marked so", "program": "dft", "known_error": "In our tests its exfoliation energies lay within the wide scatter of measurements for three crystals and 35% under the one measurement for a fourth, the gaps of 11 monolayers were on average a fifth narrower than tunnelling spectra give on a substrate (which itself narrows them), and the ionisation energies of three dichalcogenides were within 0.15 eV of the usual values on a substrate, so that with the narrow gaps their affinities came out 0.4 to 0.6 eV too large, while wide-gap BN's ionisation energy was 1.5 eV too small. Those tests were all without HSE06."}, "notes": ["The layer's other figures leave out spin–orbit coupling.", "The shortest contact between the crystal's layers is Se–O.", "The layer was relaxed with about 14 Å of vacuum between its images, keeping its symmetry, and wasn't tested for distortions or unstable vibrations. Its cell is converged to about 0.3% by its stress, with any steps made between relaxations in fixed cells.", "The space group and the ground state are the bulk crystal's, as are the sizes of the errors in the later notes, though their warnings about the method hold for the layer too.", "The remaining notes are on the crystal's structure and ground state.", "The gap in r²SCAN+rVV10 is typically 20 to 30% too narrow, by our tests.", "With spin–orbit coupling a gap in r²SCAN+rVV10 is usually too narrow, so it needn't be nearer the real one than the gap without."], "caution": "Some of these results are doubtful; see the notes after them.", "structure": {"free_layer": {"layer_group_in_its_standard_setting": "p312", "cell": {"a": 5.024, "b": 5.024, "gamma": 120.0}, "columns": ["element", "x", "y", "height_Å"], "atoms": [["Te", 0.0, 0.0, 0.0], ["Se", 0.3333, 0.6667, -2.06], ["Se", 0.3333, 0.6667, 2.06], ["O", 0.0324, 0.68, -1.341], ["O", 0.32, 0.3523, -1.341], ["O", 0.6477, 0.9676, -1.341], ["O", 0.0324, 0.3523, 1.341], ["O", 0.32, 0.9676, 1.341], ["O", 0.6477, 0.68, 1.341]], "relaxed_in": "r²SCAN+rVV10"}, "bulk_crystal": {"cell": {"a": 5.047, "c": 18.81}, "sites": [["Te", "3a", 0, 0, 0], ["Se", "3a", 0, 0, 0.2242], ["Se", "3a", 0, 0, 0.4431], ["O", "9b", 0.0334, 0.6808, 0.9293], ["O", "9b", 0.0342, 0.3524, 0.0712]], "relaxed_in": "r²SCAN+rVV10", "starting_structure": "a calculated one from the Alexandria database"}}, "values": {"exfoliation_energy_meV_per_Å2": 17.2, "exfoliation_energy_meV_per_atom": 42, "layer_band_gap_eV": 2.12, "layer_gap_is_direct": true, "layer_valence_top_at": "Γ", "layer_conduction_bottom_at": "Γ", "layer_band_gap_hse06_eV": 2.79, "layer_band_gap_with_spin_orbit_eV": 1.82, "layer_ionisation_energy_eV": 4.77, "layer_electron_affinity_eV": 2.64, "layer_magnetic_order": "none", "layer_thickness_between_outermost_nuclei_Å": 4.12, "layer_strain_when_freed_percent": -0.5, "layer_spacing_in_the_crystal_Å": 6.27, "shortest_contact_between_layers_Å": 3.34}, "ground_state": {"method": "r²SCAN+rVV10", "program": "dft", "energy_above_hull_meV_per_atom": 113, "magnetic_order": "none"}, "notes_on_the_results": {"notes": ["Where the edges lie is less sure than the gap, since other valleys may come close.", "In HSE06, by the DFT code, at the same positions and without spin–orbit coupling, the layer's gap is 2.79 eV, direct or nearly so. The crystal's gap in HSE06 is 2.27 eV.", "In the DFT code's r²SCAN+rVV10, the layer's gap is 1.82 eV with spin–orbit coupling and 2.12 eV without.", "The remaining notes are on the crystal's structure and ground state.", "Another structure of this formula, one from OQMD in space group P2_1/c, whose strongest bonds, judged by their lengths, form a three-dimensional network, lies 34 meV per atom below the crystal."]}, "run_times": {"this_property": ["r²SCAN+rVV10 single point, 5 runs (9 atoms): from 7 s (5×5×5 k-mesh) to 16 s (32 k-points, cell with vacuum) on 4 vCPUs (AMD EPYC), summing to 55 s.", "r²SCAN+rVV10 relaxation in a fixed cell, 3 runs (9 atoms, 25 k-points, cell with vacuum, 5 steps): 15 to 17 s each on 4 vCPUs (AMD EPYC), summing to 48 s.", "r²SCAN+rVV10 single point with band energies, 4 runs (9 atoms, 25 k-points, cell with vacuum): from 13 s (bands at 15 k-points) to 25 s (bands at 36 k-points) on 4 vCPUs (AMD EPYC), summing to 73 s.", "HSE06 single point with band energies, 2 runs (9 atoms): 18 s (81 k-points, bands at 3 k-points) and 34 s (48 k-points, bands at 1 k-point) on 16 vCPUs (AMD EPYC).", "r²SCAN+rVV10+SOC single point with band energies, 2 runs (9 atoms, 32 k-points, cell with vacuum): 12 s (with a search for the band edges over many further k-points) and 13 s (bands at 7 k-points) on 16 vCPUs (AMD EPYC).", "Together these used 32 vCPU-minutes."]}}